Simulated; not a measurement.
{"formula": "Ce3TaO6Br3", "space_group": "P6_3/m", "property": "Bader charges", "method": {"name": "r²SCAN+U (U = 1 eV on Ce), with Bader's analysis of the density", "program": "our DFT code", "known_error": "In our tests on over 100 crystals, our DFT code's and VASP's mean charges of an element differed by 0.01 e in the median, and by about 0.3 e at most, in perchlorates, where our DFT code's match a calculation with all the electrons."}, "notes": ["A Bader charge is not an oxidation state: in a salt it's usually smaller, and in an alloy it also counts how the atoms share the space.", "Our own script averages the atoms' charges, and gives any maximum of the density on a bond between two like atoms of a non-metal or metalloid to those atoms.", "Electrons between the atoms, as in an electride, count as an atom's unless the density has a maximum there.", "The values leave out spin–orbit coupling.", "The remaining notes are on the crystal's structure and ground state.", "r²SCAN+U can choose the wrong magnetic order, or give one to a crystal that really has none."], "caution": "The crystal's structure or ground state is in some doubt; see the notes after the results.", "structure": {"cell": {"a": 9.55, "c": 5.521}, "sites": [["Ce", "6h", 0.4198, 0.0831, 0.25], ["Ta", "2c", "1/3", "2/3", 0.25], ["O", "12i", 0.1571, 0.5297, 0.018], ["Br", "6h", 0.0485, 0.8039, 0.25]], "relaxed_in": "r²SCAN+U (U = 1 eV on Ce)", "starting_structure": "a guess, made by putting other elements into another crystal's structure, and relaxing or resizing it with learned potentials"}, "values": {"mean_charges_e": {"Ce": 2.26, "Ta": 2.96, "O": -1.28, "Br": -0.68}, "mean_basin_volumes_Å3": {"Ce": 17.1, "Ta": 9.3, "O": 12.1, "Br": 28.2}}, "ground_state": {"method": "r²SCAN+U", "program": "our DFT code", "energy_above_hull_meV_per_atom": 0, "magnetic_order": "ferromagnetic", "kind_of_order_is_decided_in_this_method": false}, "notes_on_the_results": {"notes": ["The remaining notes are on the crystal's structure and ground state.", "The magnetic order is undecided, since the lowest states are too close to rank with confidence.", "The ground state's Fermi level lies less than 0.1 eV below a gap of about 1.3 eV, with 2 holes between them for every 26 atoms.", "The crystal comes out as a metal with its U, which suits insulators: a U favours moments, and an order of charges or orbitals that would open a gap can be missed."]}, "run_times": {"this_property": ["Our DFT code, r²SCAN+U single point with Bader charges (26 atoms, 270 k-points, spin-polarised): 80 s on 16 vCPUs (AMD EPYC)."]}}